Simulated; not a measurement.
{"formula": "Cu2BeGeS4", "space_group": "I-42m", "property": "thermal expansion", "method": {"name": "the quasi-harmonic approximation to first order (Grüneisen's relation), by finite displacements in r²SCAN", "program": "The DFT code for the forces and stresses, with our own scripts for the phonons and their sums", "known_error": "In our test of r²SCAN on 31 insulators without moments, mostly simple and all bonded in three dimensions, the mean coefficient near 300 K was typically 9% from the measured one, and nine in ten were within 20%, while the seven whose axes were compared, all uniaxial, were typically 1 × 10⁻⁶/K off along an axis and 4 at worst, which a crystal that expands more may exceed."}, "notes": ["The phonons are frozen waves at 3 special wavevectors, in supercells of up to 32 atoms, with the crystal pulled and pushed by up to 0.8%.", "The modes and the stiffness are kept as at 0 K, so above 300 K a real crystal's coefficient usually rises further than these do.", "The full quasi-harmonic approximation, which lets the crystal soften as it swells and here, as a simplification, takes each frequency as a straight line in the strain, tends to overshoot in insulators.", "The listed modes are at the volume of 0 K, and their Grüneisen parameters are for pressure from all sides. A single mode's is less sure than a group's, above all at a low frequency.", "Left out are defects, melting and other changes of phase, and any anharmonicity beyond the modes' shift with strain.", "A mean coefficient is over the directions, and at one temperature unless a range is named. The bulk moduli are Reuss's bound. Those at 0 and 300 K are the static lattice's at those temperatures' volumes, so they have only the softening that comes from swelling. The modes are grouped by frequency, and their Grüneisen parameters are weighted by heat capacity. Those, the thermal pressures and any compliances are at the volume of 0 K with zero-point motion, and the mean coefficient is the thermal pressure over three times the modulus there.", "Wavevectors q are in the reciprocal axes of the conventional cell.", "The remaining notes are on the crystal's structure and ground state.", "r²SCAN puts Cu's and Ag's filled d levels too high, so such a compound's gap is typically 0.6 to 1.1 eV too narrow, and can close."], "caution": "Some of these results are doubtful; see the notes after them.", "structure": {"cell": {"a": 5.072, "c": 10.663}, "sites": [["Cu", "4d", 0, 0.5, 0.25], ["Be", "2a", 0, 0, 0], ["Ge", "2b", 0, 0, 0.5], ["S", "8i", 0.2398, 0.2398, 0.1198]], "relaxed_in": "r²SCAN", "starting_structure": "a calculated one, made by putting other elements into a structure from the Materials Project or the Crystallography Open Database and relaxing it with the learned potential PET-OMat"}, "values": {"mean_linear_expansion_at_300_K_1e-6_per_K": 9.6, "expansion_by_axis_at_300_K_1e-6_per_K": {"a": 7.0, "b": 7.0, "c": 14.9}, "thermal_pressure_by_axis_at_300_K_MPa_per_K": {"a": 2.3, "b": 2.3, "c": 2.8}, "compliances_at_0_K_per_TPa": {"S11 + S12": 8.51, "S13": -4.51, "S33": 12.7}, "mean_linear_expansion_by_temperature_1e-6_per_K": {"100 K": 3.8, "200 K": 7.9, "300 K": 9.6, "400 K": 10.4, "500 K": 10.8, "700 K": 11.2, "1000 K": 11.4, "1300 K": null}, "mean_linear_expansion_from_300_to_1000_K_1e-6_per_K": 11.0, "fully_quasi_harmonic_expansion_at_300_K_1e-6_per_K": 10.0, "mean_gruneisen_parameter_at_300_K": 1.19, "mean_frequency_by_third_of_the_modes_cm-1": {"lowest": 100, "middle": 256, "highest": 399}, "gruneisen_parameter_by_third_of_the_modes": {"lowest": 0.6, "middle": 1.5, "highest": 1.6}, "part_of_mean_expansion_by_third_of_the_modes_1e-6_per_K": {"lowest": 1.8, "middle": 4.1, "highest": 3.7}, "thermal_pressure_at_300_K_MPa_per_K": 2.5, "zero_point_swelling_percent_of_volume": 0.75, "volume_at_300_K_Å3_per_atom": 17.36, "density_at_300_K_g_per_cm3": 4.03, "static_bulk_modulus_GPa": 88, "bulk_modulus_at_0_K_GPa": 86, "bulk_modulus_at_300_K_GPa": 84, "heat_capacity_at_constant_pressure_at_300_K_J_per_K_mol_atoms": 21.9, "specific_heat_at_300_K_J_per_g_K": 0.519, "calculated_wavevectors": [{"at": "q = (0, 0, 1/2)", "percent_of_zone": 25.0, "modes_as_cm-1_and_gruneisen_parameter": [[53, 0.3], [53, 0.3], [83, 1.5], [96, 0.9], [103, 0.3], [103, 0.3], [114, 1.0], [114, 1.0], [159, 0.6], [213, 1.44], [250, 1.55], [250, 1.55], [271, 1.68], [271, 1.68], [310, 1.59], [322, 1.41], [331, 1.51], [345, 1.47], [351, 1.47], [351, 1.47], [364, 1.69], [455, 2.13], [455, 2.13], [555, 1.54]]}, {"at": "q = (1/2, 0, 0)", "percent_of_zone": 50.0, "modes_as_cm-1_and_gruneisen_parameter": [[77, 0.1], [81, 0.1], [90, 0.8], [92, 0.3], [107, 1.4], [112, 1.4], [146, 0.4], [152, 1.1], [157, 1.1], [212, 1.96], [243, 1.41], [246, 1.03], [290, 1.58], [303, 1.59], [303, 1.64], [310, 1.57], [313, 1.48], [318, 1.66], [347, 1.41], [362, 1.65], [374, 1.31], [466, 2.06], [483, 1.89], [503, 1.82]]}, {"at": "q = (1/2, 1/2, 1/2)", "percent_of_zone": 25.0, "modes_as_cm-1_and_gruneisen_parameter": [[72, 0.0], [72, -0.1], [97, 0.2], [97, 0.2], [97, 0.5], [105, 0.5], [111, 0.4], [111, 0.4], [166, 1.5], [220, 1.72], [246, 1.3], [246, 1.3], [261, 2.08], [261, 2.0], [320, 1.44], [333, 1.5], [336, 1.47], [336, 1.47], [352, 1.49], [352, 1.49], [377, 1.31], [460, 2.07], [460, 2.07], [539, 1.72]]}]}, "ground_state": {"method": "r²SCAN", "program": "dft", "energy_above_hull_meV_per_atom": 26, "magnetic_order": "none"}, "notes_on_the_results": {"notes": ["As a check, a set that samples the zone more coarsely (2 special wavevectors, in supercells of up to 16 atoms) gives a mean coefficient of 9.7 × 10⁻⁶/K and a mean Grüneisen parameter of 1.20, both at 300 K. Along an axis the two sets' coefficients differ by up to 0.1 × 10⁻⁶/K. Both sets were chosen by the learned potentials PET-OMAD and PET-MAD, which give 9.5 and 10.5 × 10⁻⁶/K for the mean coefficient at 300 K, on structures that the potentials relaxed and DFT didn't.", "By 1300 K its length along an axis has changed by over 1.7%, beyond which this first-order theory isn't trusted. At face value, and if the crystal stays solid, its mean coefficient is 11.5 × 10⁻⁶/K at 1300 K, which isn't counted as a result.", "In the coarser set of wavevectors, the Grüneisen parameters of the groups of modes differ by up to 0.03, and their mean frequencies by up to 3%.", "Modes with a negative Grüneisen parameter cancel under 1% of what the rest adds to the mean coefficient. In the coarser set that share is 0%.", "In DFT the crystal has no imaginary mode at the wavevectors that were calculated for these numbers, near the volume that zero-point motion gives it. It is stable throughout the zone in the learned potentials PET-OMAD, PET-MAD and PET-OMat, on structures that the potentials relaxed and DFT didn't.", "A separate calculation of its harmonic spectrum, by frozen waves, found no imaginary mode at its own wavevectors."]}, "run_times": {"this_property": ["The learned potential PET-OMAD, relaxation, and quasi-harmonic phonons in supercells (8-atom unit cell): 86 s on 4 vCPUs (Intel Xeon).", "The learned potential PET-MAD, relaxation, and quasi-harmonic phonons in supercells (8-atom unit cell): 2.1 min on 4 vCPUs (Intel Xeon).", "The learned potential PET-OMat, relaxation, and quasi-harmonic phonons in supercells (8-atom unit cell): 85 s on 4 vCPUs (Intel Xeon).", "r²SCAN single point, 14 runs (8 atoms, 400 k-points): 17 to 25 s each on 4 vCPUs (Intel Xeon), summing to 4.8 min.", "r²SCAN single point, 124 runs: from 11 s (16 atoms, 192 k-points) to 1.8 min (32 atoms, 120 k-points) on 16 vCPUs, summing to 1.7 h.", "Together these used 27 vCPU-hours."]}}